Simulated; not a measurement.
{"formula": "LaIrGe", "space_group": "I4_1md", "property": "orbital make-up of the electronic states", "method": {"name": "r²SCAN, with Löwdin's projections of the states", "program": "our DFT code", "known_error": "In our tests on 61 crystals, our DFT code and VASP agreed within 0.05 eV on a centre and 1 point on a share nine times in ten, but another choice of orbitals often changes a share by 10 to 60% of itself, and typically moves a centre by 0.1 eV, or by 0.3 for an early metal's d and 0.7 for a metal's p."}, "notes": ["Our DFT code projects the states on free atoms' orbitals, made orthogonal by Löwdin's method, and our own script averages over energy, so counts and shares are approximate.", "A shell's centre is the mean energy of the middle 80% of its filled states, over all its element's atoms, and its marks are the means around their 10% and 90% points. Its count includes its share of the bonds, so a formally empty shell has one too.", "Energies are from the Fermi level, and states are counted down to −12 eV, or −17 for La 5d, Ge 4s and Ge 4p. A shell may have gaps between its marks, so its centre is a mean and needn't be a level. Weight in a distant band can pull a mark far out, and the centre too.", "Densities of states are of both spins, and are converged to about 5%, except beside narrow peaks and in dips. Those at the Fermi level are averaged over about 0.1 eV, so beside a steep edge they take in its tail.", "The rest of the states lies in shells that aren't named, such as most elements' outer s, or in no orbital, as between the atoms. Most metals' empty p shells aren't projected on, so their neighbours' counts and shares take in part of that weight.", "The d shell of La is wide enough to take in part of the neighbours' states, so its weight in the filled states and at the Fermi level can be too high.", "The f shell of La is empty in the free atom, so its count is mixed in from other states, and its weight in the filled states and at the Fermi level depends much on the projection.", "These states are calculated without spin–orbit coupling, which would split Ir 5d.", "The remaining notes are on the crystal's structure and ground state.", "A real form can lie above another if it is made at high pressure or temperature. DFT can also misrank two forms, as r²SCAN puts rutile above anatase, and hcp Co above bcc."], "values": {"filled_shells": {"La 5d": {"electrons_per_atom": 2.0, "centre_eV": -2.62, "lower_mark_eV": -7.2, "upper_mark_eV": -0.4}, "La 4f": {"electrons_per_atom": 0.2, "centre_eV": -1.8, "lower_mark_eV": -4.4, "upper_mark_eV": -0.4}, "Ir 5d": {"electrons_per_atom": 8.1, "centre_eV": -2.62, "lower_mark_eV": -4.3, "upper_mark_eV": -1.2}, "Ge 4s": {"electrons_per_atom": 1.4, "centre_eV": -9.06, "lower_mark_eV": -9.7, "upper_mark_eV": -4.9}, "Ge 4p": {"electrons_per_atom": 2.8, "centre_eV": -3.1, "lower_mark_eV": -5.0, "upper_mark_eV": -0.5}}, "states_at_the_fermi_level_per_eV_per_atom": 0.38, "mean_states_per_eV_per_atom_in_ranges_from_the_fermi_level": {"−1.5 to 0 eV": 0.59, "−0.3 to 0 eV": 0.36, "0 to 0.3 eV": 0.56, "0 to 1.5 eV": 0.73}, "shares_at_the_fermi_level_percent": {"Ir 5d": 33, "La 5d": 30, "Ge 4p": 24, "La 4f": 4, "Ge 4s": 2, "the rest": 7}, "states_at_the_fermi_level_per_eV_per_atom_of_its_element": {"La 5d": 0.34, "La 4f": 0.044, "Ir 5d": 0.37, "Ge 4s": 0.027, "Ge 4p": 0.28}}, "structure": {"cell": {"a": 4.372, "c": 14.246}, "sites": [["La", "4a", 0, 0, 0], ["Ir", "4a", 0, 0, 0.4061], ["Ge", "4a", 0, 0, 0.5785]], "relaxed_in": "r²SCAN", "starting_structure": "a calculated one from the Materials Project"}, "ground_state": {"method": "r²SCAN", "program": "our DFT code", "energy_above_hull_meV_per_atom": 6, "magnetic_order": "none"}, "notes_on_the_results": {"notes": ["Within 1.5 eV of the Fermi level the density of states, per eV and atom and averaged over about 0.1 eV, is highest (1.27) at −0.55 eV. It stays above half of that from −0.72 to −0.33 eV. Within 1.5 eV of the Fermi level it is lowest (0.23) at −1.15 eV.", "The remaining notes are on the crystal's structure and ground state.", "The crystal lies 6 meV per atom above another structure of this formula, one built by analogy with a form of LaIrSi, in space group P2_13."]}, "run_times": {"this_property": ["Our DFT code, r²SCAN single point with density of states (6 atoms, 9×9×9 k-mesh, 16×16×16 k-mesh for the density of states): 25 s on 16 vCPUs (AMD EPYC)."]}}